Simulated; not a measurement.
{"formula": "V6FeAl", "space_group": "Pm-3", "property": "magnetic ground state among collinear orders", "method": {"name": "r²SCAN", "program": "dft", "known_error": "On metals of V to Ni other than oxides and halides in our tests, it told rightly whether a magnet has a net moment or is an antiferromagnet in 82 of 96, made strong magnets' net moments 14% too large on average, and gave moments to 13 of 22 that have no magnetic order. Its competing phases and elements may have used any of our builds. Put on one zero, their energies agreed within 0.13 meV per atom in nine of ten, but about one magnetic run in fifty ended in another state."}, "notes": ["The moments are spins alone, and a site's is that within a sphere whose radius is about 0.4 of its atom's shortest bond.", "Moments that are too large can reverse the polarisation's sign, as they do in iron.", "r²SCAN puts the magnetic metals Cr, Fe and Co too low in energy beside many of their compounds, so one that has been made can seem unstable, most of all where that element is among its competing phases.", "In our tests r²SCAN made most magnetic metals' net moments too large, a few by over half. A weak moment can be several times too large, and even a large one may not be real."], "caution": "Some of these results are doubtful; see the notes after them.", "structure": {"cell": {"a": 4.71}, "sites": [["V", "6f", 0.2426, 0, 0.5], ["Fe", "1a", 0, 0, 0], ["Al", "1b", 0.5, 0.5, 0.5]], "relaxed_in": "r²SCAN", "starting_structure": "a calculated one from the Open Quantum Materials Database"}, "values": {"magnetic_order": "ferrimagnetic", "kind_of_order_is_decided_in_this_method": true, "net_moment_μB_per_formula_unit": 0.64, "magnetisation_T": 0.071, "site_moments_μB": {"V": 0.29, "Fe": -1.81}, "spin_polarisation_at_fermi_level_percent": -3, "list_of_orders": [{"order": "parallel spins on Fe with V opposed", "energy_meV_per_magnetic_atom": 0}, {"order": "spins opposed in 1/3 of the Fe–Fe pairs at 4.71 Å", "energy_meV_per_magnetic_atom": 43}, {"order": "spins opposed in all of the Fe–Fe pairs at 4.71 Å", "energy_meV_per_magnetic_atom": 43}, {"order": "no moments", "energy_meV_per_magnetic_atom": 91}]}, "ground_state": {"method": "r²SCAN", "program": "dft", "energy_above_hull_meV_per_atom": 49}, "notes_on_the_results": {"notes": ["By their coarse meshes of k-points, the list's energies can be several meV off.", "The polarisation is averaged over about 0.1 eV, and is negative since it favours the minority spin.", "This is the lowest state found from 15 collinear starts. The list's distances and energies, per Fe, are from rougher runs with fewer k-points, on the structure relaxed from parallel spins. With the two compared states relaxed and with the full k-points, the best other state whose large spins aren't parallel lies 44 meV per Fe higher."]}}